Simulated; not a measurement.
{"material": "amorphous Ge₃₅As₃₀Se₃₅", "family": "selector and phase-change alloys", "design": {"base": "Ge", "second": "Se", "second_percent": 35, "third": "As", "third_percent": 30, "fourth": null, "fourth_percent": 0}, "nominal_atomic_percent": {"As": 30.0, "Ge": 35.0, "Se": 35.0}, "method": "A learned potential (a NEP) cooled 6 melts of about 100 atoms (starting temperature 1200 K) at 0.7 K/ps, under 0.3 GPa, and another, PET-MAD, annealed them. r²SCAN+rVV10 then relaxed each glass's atoms and volume at 0 K. The melts were cooled under a load, which was chosen to bring six trial glasses near their measured densities. So fast a quench leaves more disorder than a real glass has, and the composition may really crystallise or unmix. VASP then calculated the cells in r²SCAN+rVV10 at one k-point, without spin. A cell counts as relaxed if no force is over 0.15 eV/Å. A learned potential proposes how the ions follow a strain or a field, and directions in which it slides are pinned. That can leave one cell's modulus a fifth too high. The moduli are Voigt's averages, an upper bound. Neighbours are counted within 0.4 Å of the sum of their covalent radii but not across four-membered rings, and their means are over the atoms. The mean bond length averages each kind of bond's median. The formation energy is from the elements' crystals and molecules, whose runs had their own cutoff and k-meshes, with no correction. The electrons' responses are plain r²SCAN's. The spectrum is of independent electrons on a finer mesh, with the empty bands raised by HSE06's shift. Tauc's line is fitted where α is 100,000 to 400,000 per cm. The index is at 1550 nm, from that spectrum alone. The index leaves out the defects' absorption, below the Tauc gap or under 0.25 eV in r²SCAN. A nearly gapless cell's index can be a fifth from the others'.", "check_against_measurements": {"summary": "Against measurements on chalcogenide films and glasses, this method's mean error, and its root-mean-square error in a change, were: density 3% low and 4% (32 cases, and 1 with no value); Young's modulus 14% low and 20% (32 cases); index 7% high and 11% (18 cases); dielectric constant κ 4% high and 24% (8 cases, and 2 with no value); Tauc gap 22% low and 29% (27 cases). Over amorphous materials of all sorts, they were 1% high and 2% for 50 bond lengths, and 1% high and 13% for 53 coordination numbers. Between like materials the Tauc gap did no better than predicting no change. There were too few cases to judge dielectric constant κ. No formation energy or thermal conductivity was compared.", "properties": {"density": {"bar": "met", "least_change_taken_as_resolved": "10%"}, "Young's modulus": {"bar": "missed, with an error in a change of 20%, against a bar of 13% and 44% for predicting no change", "least_change_taken_as_resolved": "22%"}, "refractive index": {"bar": "missed, with an error in a change of 11%, against a bar of 3.5% and 22% for predicting no change", "least_change_taken_as_resolved": "13%"}, "mean bond length": {"bar": "missed, with an error in a change of 2.7% among films, against a bar of 2% and 22% for predicting no change", "least_change_taken_as_resolved": "4%"}, "mean coordination number": {"bar": "missed, with an error in a change of 13% (15% among films), against a bar of 10% and 69% for predicting no change", "least_change_taken_as_resolved": "17%"}}, "failed": {"Tauc gap, between like materials": "an error in a change of 29%, against a bar of 9% and 24% for predicting no change"}}, "remarks": ["Tauc's line is fitted to the cells' mean r²SCAN spectrum of independent electrons, raised by that much, where α is 100,000 to 400,000 cm⁻¹."], "density_g_per_cm3": {"mean": 4.696, "standard_error": 0.018, "cells": 6}, "youngs_modulus_gpa": {"mean": 30.543, "standard_error": 1.115, "cells": 6}, "refractive_index": {"mean": 3.5, "standard_error": 0.069, "cells": 4}, "static_dielectric_constant": {"mean": 14.317, "standard_error": 0.616, "cells": 3}, "tauc_gap_ev": {"mean": 0.934, "standard_error": 0.077, "cells": 4}, "mean_coordination": {"mean": 2.993, "standard_error": 0.012, "cells": 6}, "mean_bond_length_angstrom": {"mean": 2.45, "standard_error": 0.002, "cells": 6}, "formation_energy_ev_per_atom": {"mean": -0.049, "standard_error": 0.002, "cells": 6}, "reuss_lower_bound_on_youngs_modulus_gpa": 28.183, "neighbours": {"As": {"As": {"number": 1.444, "median_distance_angstrom": 2.485}, "Ge": {"number": 1.383, "median_distance_angstrom": 2.48}, "Se": {"number": 0.228, "median_distance_angstrom": 2.418}}, "Ge": {"As": {"number": 1.186, "median_distance_angstrom": 2.48}, "Ge": {"number": 0.61, "median_distance_angstrom": 2.52}, "Se": {"number": 1.971, "median_distance_angstrom": 2.414}}, "Se": {"As": {"number": 0.195, "median_distance_angstrom": 2.418}, "Ge": {"number": 1.971, "median_distance_angstrom": 2.414}}}, "spectrum": {"note": "Near and below the gap it includes the defect states that so fast a quench leaves.", "photon_energy_ev": [0.4, 0.9, 1.4, 1.9, 2.4, 2.9, 3.4, 3.9], "epsilon_2": [0.0, 1.166, 2.627, 5.533, 7.77, 9.602, 10.866, 11.935]}, "notes_on_the_results": {"remarks": ["Cell 1 gave no response to a field. The electrons didn't reach self-consistency.", "HSE06's highest filled and lowest empty levels at Γ, which may be a defect's, lie 0.73, 0.99, 1.00, 0.98 eV apart in the cells. It puts the six levels on each side of the gap 0.37 eV further apart, on average, than r²SCAN does.", "The cells' own indices are 3.642, 3.409, 3.589, 3.352, and those cells' mean density is 4.692 g/cm³."]}, "run_times": ["melt and quench on a learned NEP in LAMMPS, and an anneal on PET-MAD-S 1.6, 6 runs (100 atoms): 912 to 1,420 s each on 4 vCPUs (AMD EPYC).", "r²SCAN+rVV10 relaxation in VASP, 6 runs (100 atoms): 367 to 1,261 s each on 16 vCPUs (AMD EPYC, Intel Xeon).", "r²SCAN response to a field in VASP, with no result: 5,042 s on 16 vCPUs (AMD EPYC).", "r²SCAN+rVV10 elastic constants in VASP, 6 runs (100 atoms): 660 to 935 s each on 16 vCPUs (AMD EPYC, Intel Xeon).", "HSE06 levels in VASP, 4 runs (100 atoms): 119 to 223 s each on 16 vCPUs (AMD EPYC, Intel Xeon).", "r²SCAN optical spectrum in VASP, 4 runs (100 atoms): 542 to 663 s each on 16 vCPUs (AMD EPYC, Intel Xeon).", "r²SCAN response to a field in VASP, 3 runs (100 atoms): 1,212 to 2,879 s each on 16 vCPUs (AMD EPYC, Intel Xeon).", "r²SCAN+rVV10 force constants in VASP, 3 runs (100 atoms): 396 to 554 s each on 16 vCPUs (AMD EPYC, Intel Xeon)."]}